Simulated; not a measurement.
{"formula": "Co2ZnSn", "space_group": "Fm-3m", "property": "altermagnetism and spin splitting", "method": {"name": "r²SCAN", "program": "dft", "known_error": "Its classing of a given order agreed with a second analysis for all 137 antiferromagnets in our tests, so it is as sure as the calculated order and structure."}, "notes": ["The values leave out spin–orbit coupling.", "The remaining notes are on the crystal's structure and ground state.", "r²SCAN puts the magnetic metals Cr, Fe and Co too low in energy beside many of their compounds, so one that has been made can seem unstable, most of all where that element is among its competing phases. r²SCAN puts grey tin, the reference for Sn, about 0.1 eV per atom too far below white tin, the metal (against the real difference in Mehl et al., arXiv:2010.07168). So a metal's formation energy can be about 0.1 eV too high for each Sn atom, as our fit to measured intermetallics also finds, with a wide scatter. That changes its energy above the hull only where elemental Sn is a competing phase.", "r²SCAN can give a metal moments that are too large, or that the real one lacks, and can choose the wrong order."], "caution": "The crystal's structure or ground state is in some doubt; see the notes after the results.", "values": {"is_altermagnet": false, "largest_spin_moment_within_a_sphere_μB": 0.9}, "structure": {"cell": {"a": 5.963}, "sites": [["Co", "8c", 0.25, 0.25, 0.25], ["Zn", "4a", 0, 0, 0], ["Sn", "4b", 0.5, 0.5, 0.5]], "relaxed_in": "r²SCAN", "starting_structure": "a calculated one from the Alexandria database"}, "ground_state": {"method": "r²SCAN", "program": "dft", "energy_above_hull_meV_per_atom": 117, "magnetic_order": "antiferromagnetic"}, "notes_on_the_results": {"notes": ["In the calculated order, spins are opposed in 1/3 of the Co–Co pairs at 2.98 Å and in 2/3 at 4.22 Å. The real crystal's pattern can be another.", "It isn't an altermagnet, since a translation takes one spin's atoms to the other's, which makes the two spins' bands the same at every k-point. None of the orders that were searched is one.", "The remaining notes are on the crystal's structure and ground state.", "In its magnetic order, a distortion strains the crystal by up to 2.4%, which is averaged out in the structure that is given."]}}